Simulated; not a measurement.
{"formula": "Fe3Ni", "space_group": "P2/m", "property": "optical response and colour of a metal", "method": {"name": "r²SCAN", "program": "dft", "known_error": "In our tests on 21 metals, its reflectance near 633 nm missed the measured one by 4 percentage points in the median, but by 19 to 28 in copper, TiN and AuAl₂, and in an earlier test by 38 in VN."}, "notes": ["The spectrum is that of independent particles, without local fields or spin–orbit coupling. The free electrons' damping isn't calculated, but taken as 0.1 eV. The transitions between bands are smeared by 0.1 eV, and their lifetimes, which would smooth peaks and dips, are left out.", "A reflectance is a flat surface's at normal incidence, and the colour is that of its mirror reflection in daylight. They and ε are means over polarisations. The film is free-standing and has that mean ε, and the sunlight is AM1.5G. The sphere is far smaller than the wavelength, and a value for a range is a mean over photon energy.", "These are the figures of the magnetic order that is given, and can change much with that order. The plasma energy and colour can be far off if the moments are false.", "The lowest plasmon is taken as the first energy at which ε₁ rises through zero with an ε₂ under 2, or under 5 if that zero is sharp. The strongest peak of energy loss can lie far higher.", "The remaining notes are on the crystal's structure and ground state.", "r²SCAN puts the magnetic metals Cr, Fe and Co too low in energy beside many of their compounds, so one that has been made can seem unstable, most of all where that element is among its competing phases.", "r²SCAN can give a metal moments that are too large, or that the real one lacks, and can choose the wrong order."], "structure": {"cell": {"a": 2.466, "b": 4.026, "c": 4.713, "beta": 100.17}, "sites": [["Fe", "1a", 0, 0, 0], ["Fe", "2n", 0.2473, 0.5, 0.7519], ["Ni", "1g", 0.5, 0, 0.5]], "relaxed_in": "r²SCAN", "starting_structure": "a calculated one from the Alexandria database"}, "values": {"unscreened_plasma_energy_of_free_electrons_eV": 6.7, "least_unscreened_plasma_energy_over_polarisations_eV": 6.39, "polarisation_of_plasmon_and_onset": "in the direction in which the crystal conducts best", "lowest_plasmon_eV": 7.06, "interband_onset_eV": null, "reflectance_percent": {"450 nm": 54, "550 nm": 55, "633 nm": 59, "650 nm": 60}, "permittivity_at_633_nm": {"ε1": -5.6, "ε2": 19}, "interband_ε2": {"0.5 eV": 37, "0.75 eV": 25, "1 eV": 28, "1.25 eV": 22, "1.5 eV": 21, "2 eV": 18, "3 eV": 14, "5 eV": 6.0}, "plasmonic_quality_−ε1/ε2_at_633_nm": 0.29, "colour_CIELAB": {"L*": 80, "a*": 2, "b*": 2, "C*": 3}, "sunlight_absorbed_by_an_opaque_piece_percent": 35, "daylight_through_a_10_nm_film_percent": 24, "width_of_hyperbolic_range_eV": 0.0, "absorption_of_a_small_sphere_in_water_um2_per_um3": {"400 to 700 nm": 16, "700 to 1350 nm": 5.1}, "mean_interband_ε2_from_800_to_2500_nm": 26}, "ground_state": {"method": "r²SCAN", "program": "dft", "energy_above_hull_meV_per_atom": 28, "magnetic_order": "ferromagnetic"}, "notes_on_the_results": {"notes": ["The free electrons' plasma energy is 6.70 eV (7.1 along a, 6.5 along b and 6.4 perpendicular to the ab plane). The plasmon is given for light polarised in the direction in which the crystal conducts best. With the transitions between bands, the lowest plasmon lies at 7.06 eV, where that polarisation's ε₁ rises through zero and ε₂, with the free electrons' part, is 2.6. With such a loss a zero counts only if its width is under a fifth of its energy, and this one's width is 1.39 eV.", "Up to 8 eV, the mean ε₂ of the transitions between bands has a local peak of 5.8 at 7.6 eV. For light polarised in the direction in which the crystal conducts best, the ε₂ of the transitions between bands is already over 1 at 0.3 eV, the lowest energy that is looked at, so no onset is given. A clear window, in which it stays under 1 just above the plasmon, is looked for only where the plasmon lies under 5 eV.", "At 633 nm, depending on the polarisation, the reflectance runs from 56 to 61%, a contrast of 5 points.", "The absorption of a small sphere of it in water has no strong, clear peak between 0.5 and 5 eV, but rises to 86 μm² per μm³ by 5 eV. The sphere's plasmon needs ε₁ near −3.5 and a small ε₂.", "From 7.04 eV to 7.09 eV, ε₁ is negative for one polarisation and positive for another. But to count as hyperbolic it has to be larger in size than ε₂ in both, and no such range is 0.05 eV wide. Within that stretch it comes nearest at 7.06 eV, where ε is −0.14 + 2.6i along c and 0.10 + 2.5i along b."]}, "run_times": {"this_property": ["r²SCAN single point with independent-particle optics (4 atoms, 4,620 k-points, 2,310-point k-mesh for the optics, 76 bands, k·p interpolation between the k-points, spin-polarised): 2.3 min on 16 vCPUs (AMD EPYC)."]}}